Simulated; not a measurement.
{"formula": "C10H10N8Ni", "space_group": "P-1", "property": "relaxed structure and formation energy", "method": {"name": "r²SCAN+rVV10", "program": "dft", "known_error": "On molecular and organic crystals with hydrogen in our tests, none with a Hubbard U, it put 14 formation energies 0.1 eV per atom below their measured enthalpies, and made volumes 5% too small, on average. Its competing phases and elements may have used any of our builds. Put on one zero, their energies agreed within 0.13 meV per atom in nine of ten, but about one magnetic run in fifty ended in another state."}, "notes": ["The hull is built from a list of measured and predicted phases of these elements, in the same method. Most of those were relaxed by a learned potential and then loosely by DFT, which in a few left the potential's cell as it was.", "In our tests the cohesive energies of 22 transition metals missed by 0.4 eV per atom on average, and a compound carries its elements' errors in proportion.", "The formation energy leaves out zero-point energy, which matters with so much hydrogen.", "An organic compound can lie far above the hull and still keep, since its bonds change only over high barriers.", "The groups are judged by their atoms' distances, and leave out bonds to metals.", "A label such as C1 counts that element's sites, in the structure's order.", "Our list of phases has no other structure of this formula, so none was compared.", "r²SCAN makes azides too stable beside N₂. In our tests without dispersion, 11 metal azides all came out below their measured formation enthalpies (Gray and Waddington, 1956, Proc. R. Soc. Lond. A 235, 106), by 0.5 to 1.1 eV for each N₃ group. So an azide can seem stable though the real one would release energy by giving off N₂.", "Its gap is called direct or indirect in the zone of the magnetic cell, which is twice as large as the crystal's primitive cell and folds its bands.", "Without a U, the gap in r²SCAN+rVV10 of a compound with moments on an open d shell can be several times too narrow.", "r²SCAN+rVV10 can choose the wrong magnetic order, or give one to a crystal that really has none."], "structure": {"cell": {"a": 7.963, "b": 8.867, "c": 10.142, "alpha": 83.84, "beta": 66.42, "gamma": 65.16}, "sites": [["Ni", "2i", 0.1994, 0.0194, 0.4759], ["C", "2i", 0.0787, 0.4448, 0.2254], ["C", "2i", 0.0875, 0.3361, 0.3337], ["C", "2i", 0.1686, 0.3795, 0.0835], ["C", "2i", 0.1957, 0.9397, 0.7744], ["C", "2i", 0.2519, 0.8445, 0.8794], ["C", "2i", 0.2607, 0.2077, 0.0556], ["C", "2i", 0.2649, 0.1079, 0.1704], ["C", "2i", 0.3277, 0.7068, 0.6237], ["C", "2i", 0.3532, 0.6728, 0.8526], ["C", "2i", 0.3878, 0.6027, 0.7232], ["N", "2i", 0.1097, 0.8594, 0.4115], ["N", "2i", 0.181, 0.1703, 0.3072], ["N", "2i", 0.1945, 0.7846, 0.2957], ["N", "2i", 0.2363, 0.8732, 0.6467], ["N", "2i", 0.2578, 0.1928, 0.5549], ["N", "2i", 0.279, 0.7113, 0.1842], ["N", "2i", 0.3803, 0.1588, 0.6027], ["N", "2i", 0.5001, 0.872, 0.3469], ["H", "2i", 0.0035, 0.5777, 0.2535], ["H", "2i", 0.0189, 0.381, 0.4461], ["H", "2i", 0.1168, 0.0742, 0.7912], ["H", "2i", 0.1672, 0.4607, -0.0042], ["H", "2i", 0.2178, 0.9036, 0.9804], ["H", "2i", 0.33, 0.152, 0.9463], ["H", "2i", 0.3387, -0.0265, 0.1532], ["H", "2i", 0.3522, 0.6585, 0.5208], ["H", "2i", 0.4029, 0.5958, 0.9313], ["H", "2i", 0.4603, 0.4688, 0.7003]], "relaxed_in": "r²SCAN+rVV10", "before_relaxation": {"source": "a measured one from the Crystallography Open Database", "space_group": "P-1", "cell": {"a": 8.135, "b": 9.477, "c": 10.094, "alpha": 84.66, "beta": 67.17, "gamma": 65.36}, "sites": [["Ni", "2i", 0.197, 0.0194, 0.4785], ["C", "2i", 0.0738, 0.4323, 0.2428], ["C", "2i", 0.081, 0.3266, 0.3467], ["C", "2i", 0.1626, 0.3754, 0.0997], ["C", "2i", 0.1961, 0.9251, 0.7757], ["C", "2i", 0.2475, 0.8319, 0.8788], ["C", "2i", 0.2538, 0.2183, 0.0657], ["C", "2i", 0.2559, 0.1207, 0.1759], ["C", "2i", 0.3511, 0.7176, 0.6114], ["C", "2i", 0.3581, 0.6744, 0.8438], ["C", "2i", 0.406, 0.6169, 0.7085], ["N", "2i", 0.1063, 0.8761, 0.4035], ["N", "2i", 0.174, 0.1716, 0.3143], ["N", "2i", 0.1979, 0.7891, 0.2967], ["N", "2i", 0.2466, 0.8698, 0.6423], ["N", "2i", 0.2515, 0.1794, 0.5723], ["N", "2i", 0.2852, 0.7059, 0.1941], ["N", "2i", 0.379, 0.1417, 0.6133], ["N", "2i", 0.4965, 0.8918, 0.3418], ["H", "2i", 0.0109, 0.539, 0.2685], ["H", "2i", 0.0188, 0.3644, 0.4432], ["H", "2i", 0.1229, 0.0315, 0.8003], ["H", "2i", 0.1603, 0.4436, 0.0272], ["H", "2i", 0.2078, 0.8749, 0.971], ["H", "2i", 0.3133, 0.1778, 0.9701], ["H", "2i", 0.318, 0.0138, 0.152], ["H", "2i", 0.3893, 0.6767, 0.5187], ["H", "2i", 0.399, 0.6093, 0.9102], ["H", "2i", 0.4752, 0.5104, 0.6824]]}}, "values": {"formation_energy_eV_per_atom": 0.094, "energy_above_hull_meV_per_atom": 283, "cohesive_energy_eV_per_atom": 4.86, "band_gap_eV": 2.3, "gap_is_direct": true, "least_direct_gap_eV": 2.3, "density_g_per_cm3": 1.68, "volume_Å3_per_atom": 10.24, "magnetic_order": "antiferromagnetic", "kind_of_order_is_decided_in_this_method": true, "net_moment_μB_per_formula_unit": 0.0, "covalent_groups_of_non_metals_per_formula_unit": {"C5H5N": 2, "N3": 2}, "dimensions_of_bonding": 1, "is_polar": false, "nearest_neighbours_Å": {"C–H": 1.08, "N–N": 1.16, "C–N": 1.34, "Ni–N": 2.07}, "neighbours": {"Ni": "6 N (1 at 2.07, 1 at 2.08 and 4 at 2.09 Å) [NiN₆ octahedron, angles 81 to 96°]", "C1, C3, C5, C6, C9 and C10": "1 H at 1.08 Å and 2 C at 1.38 to 1.39 Å (C–C–C 118 to 119°)", "C2, C4, C7 and C8": "1 H at 1.08 Å, 1 N at 1.34 Å and 1 C at 1.38 to 1.39 Å (N–C–C 123°)", "N1": "1 N at 1.20 Å and 2 Ni at 2.08 and 2.09 Å", "N2 and N4": "2 C at 1.34 Å (118° apart) and 1 Ni at 2.07 to 2.09 Å", "N3 and N7": "2 N at 1.16 to 1.20 Å (178 to 179° apart)", "N5 and N8": "1 N at 1.17 to 1.18 Å and 1 Ni at 2.09 Å (N–N–Ni 117 to 125°)", "N6": "1 N at 1.16 Å", "H1, H2, H3, H4, H5, H6, H7, H8, H9 and H10": "1 C at 1.08 Å"}, "shortest_distances_of_other_pairs_Å": {"Ni–Ni": 3.18}, "lowest_mixture_of_other_formulas": [{"formula": "C3H6N6", "space_group": "P2_1/c", "share_of_atoms": 0.603, "formation_energy_eV_per_atom": -0.23}, {"formula": "C", "share_of_atoms": 0.224}, {"formula": "NH3", "space_group": "P2_13", "share_of_atoms": 0.138, "formation_energy_eV_per_atom": -0.365, "structure_is_from": "the Materials Project"}, {"formula": "Ni", "share_of_atoms": 0.035}], "energy_above_that_mixture_meV_per_atom": 283}, "measured": ["Measured at an unlisted temperature: a = 8.135 Å, b = 9.477 Å, c = 10.094 Å, α = 84.66°, β = 67.17° and γ = 65.36° (Song et al., Acta Crystallographica E, 2007; COD 2216760). The relaxed volume is 8.6% smaller. In the measured cell, the relaxed fractional coordinates put every atom but H within 0.25 Å of its measured place, and every H within 0.47 Å. A measured place of H is often rough, above all where it was found with X-rays, which hardly see H and put it too near the atom that it is bonded to."], "notes_on_the_results": {"notes": ["DFT reaches this structure both by itself and after a learned potential has taken the relaxation's first steps. No distortion of lower symmetry was looked for, except any that an order of spins or orbitals brings, so the crystal may be unstable against one.", "Its volume ends 9% smaller and its cell's b ends 6% shorter than in the measured structure from which it began. The calculation leaves out thermal and zero-point expansion.", "Through its 6 N, Ni shares an edge with 1 Ni. That count leaves out C.", "The strongest bonds, judged by their lengths, form chains, and the shortest contact between those is H–H at 2.21 Å. Between atoms other than H it is C–N at 3.20 Å.", "The formation energy is relative to ferromagnetic fcc Ni, graphite, N₂ molecules and H₂ molecules."]}, "run_times": {"relaxation_and_ground_state": ["The learned potential PET-OMat, first guess at the structure, which DFT may not use (58 atoms): 35 s on 4 vCPUs (AMD EPYC).", "r²SCAN+rVV10 single point, 26 runs: from 7 s (58 atoms, 12 k-points, light settings) to 24 s (116 atoms, 9 k-points, spin-polarised, light settings) on 16 vCPUs (AMD EPYC), summing to 6.9 min.", "r²SCAN+rVV10 relaxation, 8 runs (spin-polarised): from 15 s (58 atoms, 12 k-points, 2 steps) to 2.4 min (116 atoms, 12 k-points, 9 steps) on 16 vCPUs (AMD EPYC), summing to 9.5 min.", "r²SCAN+rVV10 single point with band energies, 2 runs (116 atoms, 40 k-points, spin-polarised): 2.9 min (bands at 52 k-points) and 3.1 min (bands at 77 k-points) on 16 vCPUs (AMD EPYC).", "Together these used 6.0 vCPU-hours."]}}